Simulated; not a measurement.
{"formula": "Ta2O5", "space_group": "Cmcm", "property": "electronic permittivity and Born charges", "method": {"name": "HSE06 perturbation theory, with the ions held, on the structure from r²SCAN", "program": "dft", "known_error": "In our tests of HSE06 on 19 crystals without moments, the electronic permittivity was typically 2% from the measured one, and at worst 35% too low."}, "notes": ["The indices and the reflectance, at normal incidence, hold well below the gap and above the vibrations, and the polarisability is by Clausius and Mossotti's relation. A single permittivity is a mean over directions, and the single index and the reflectance follow from the mean electronic permittivity. The principal indices are listed lowest first, and the birefringence is their spread.", "Tensors have x along a and y in the plane of a and b, and a Born tensor is that of the atom at its site's listed position, with a row for each direction of the field. An element's sites are numbered in the structure's order.", "The structure's stability wasn't tested in HSE06.", "The values leave out spin–orbit coupling.", "The remaining notes are on the crystal's structure and ground state.", "In a wide-gap oxide of Ti, V, Nb, Ta, Mo or W, the gap in r²SCAN is typically 0 to 15% below the measured edge of absorption, by our tests."], "caution": "The crystal's structure or ground state is in some doubt; see the notes after the results.", "structure": {"cell": {"a": 3.805, "b": 10.021, "c": 10.308}, "sites": [["Ta", "8f", 0, 0.1319, 0.0731], ["O", "4c", 0, 0.1904, 0.25], ["O", "8f", 0, 0.0465, 0.6108], ["O", "8f", 0, 0.3206, 0.5438]], "relaxed_in": "r²SCAN", "starting_structure": "a calculated one from the Alexandria database"}, "values": {"electronic_permittivity": 3.84, "refractive_index": 1.96, "principal_refractive_indices": [1.943, 1.959, 1.977], "birefringence": 0.034, "reflectance_below_the_gap": 0.105, "electronic_polarisability_Å3_per_formula_unit": 11.4, "electronic_permittivity_tensor": [[3.84, 0, 0], [0, 3.78, 0], [0, 0, 3.91]], "born_charges_e": [{"site": "Ta", "mean": 6.05, "tensor": [[6.22, 0, 0], [0, 5.76, 0.45], [0, 1.34, 6.17]]}, {"site": "O1", "mean": -2.78, "tensor": [[-1.11, 0, 0], [0, -1.13, 0], [0, 0, -6.1]]}, {"site": "O2", "mean": -1.92, "tensor": [[-0.91, 0, 0], [0, -3.04, 0.71], [0, 1.01, -1.8]]}, {"site": "O3", "mean": -2.75, "tensor": [[-4.76, 0, 0], [0, -2.16, -0.68], [0, -0.49, -1.32]]}]}, "measured": ["Measured on Ta2O5 (phase not stated): electronic permittivity 4.84 (from refractive index squared).", "Measured on Ta2O5 (phase not stated): electronic permittivity 4.84 (refractive index squared).", "Measured on Ta2O5 (phase not stated): refractive index 2.24 (single crystal, at 514.5 nm).", "Measured on Ta2O5 (phase not stated): refractive index 2.27 (at 488 nm).", "Measured on Ta2O5 (phase not stated): refractive index 2.28 (at 400 nm)."], "ground_state": {"method": "r²SCAN", "program": "dft", "energy_above_hull_meV_per_atom": 79, "magnetic_order": "none"}, "notes_on_the_results": {"notes": ["The remaining notes are on the crystal's structure and ground state.", "The crystal lies 79 meV per atom above another structure of this formula, one built by analogy with a form of Nb₂O₅, in space group C2/c.", "Another structure of this formula, one from the Materials Project in space group C2/m, lies 65 meV per atom below the crystal."]}, "run_times": {"this_property": ["HSE06 single point (14 atoms, 12 k-points): 10 s on 16 vCPUs (AMD EPYC).", "HSE06 DFPT permittivity and Born charges with their ground state (14 atoms, 12 k-points, further k-points of its own for the field's response): 45 s on 16 vCPUs (AMD EPYC).", "Together these used 15 vCPU-minutes."]}}